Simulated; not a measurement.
{"formula": "CaAlNbO5", "space_group": "C2/c", "property": "elastic stiffness", "method": {"name": "r²SCAN, from the stresses under small strains with the atoms relaxed, at 0 K", "program": "dft", "known_error": "In our tests of r²SCAN on semiconductors and insulators without moments, the bulk modulus was typically 6% from the measured one (167 crystals), and the shear modulus 4%, mostly too high (57)."}, "notes": ["The remaining notes are on the crystal's structure and ground state.", "In a wide-gap oxide of Ti, V, Nb, Ta, Mo or W, the gap in r²SCAN is typically 0 to 15% below the measured edge of absorption, by our tests."], "caution": "Some of these results are doubtful; see the notes after them.", "structure": {"cell": {"a": 6.711, "b": 8.946, "c": 7.366, "beta": 114.4}, "sites": [["Ca", "4e", 0, 0.3324, 0.25], ["Al", "4e", 0, 0.6838, 0.25], ["Nb", "4a", 0, 0, 0], ["O", "4e", 0, 0.0742, 0.25], ["O", "8f", 0.1047, 0.2041, 0.6131], ["O", "8f", 0.1912, 0.4417, 0.9133]], "relaxed_in": "r²SCAN", "starting_structure": "a calculated one from the Alexandria database"}, "values": {"bulk_modulus_GPa": null, "shear_modulus_GPa": null, "young_modulus_GPa": null, "poisson_ratio": null, "elastically_stable": null, "elastic_constants_GPa": null, "density_g_per_cm3": 3.96}, "ground_state": {"method": "r²SCAN", "program": "dft", "energy_above_hull_meV_per_atom": 23, "magnetic_order": "none"}, "notes_on_the_results": {"notes": ["A strain of about 1% moves atoms by up to 0.17 Å, too far for the stresses to be taken as linear in it, so there are no reliable elastic constants. The crystal is very soft along that motion, or unstable. Atoms of the site Ca move furthest, one of them roughly along c, under the strain ε₅ = −1.5%, ε₆ = +1.5% (x along a and y in the plane of a and b).", "A linear fit to the stresses all the same gives, in GPa, C₁₁ = 159, C₁₂ = 79.3, C₁₃ = 64.0, C₂₂ = 286, C₂₃ = 81.5, C₃₃ = 232, C₄₄ = 40.1, C₅₅ = 98.8, C₆₆ = 7.3, C₁₅ = 47.5, C₂₅ = 9.5, C₃₅ = −14.9, C₄₆ = 13.2 (atoms relaxed under strains of about 1%, x along a and y in the plane of a and b). Hill's mean of those gives a bulk modulus of 118 GPa and a shear modulus of 35.3 GPa. These numbers may be far off, and don't count as results."]}, "run_times": {"this_property": ["r²SCAN relaxation in a fixed cell for the elastic constants, 8 runs (16 atoms, 100 k-points): from 10 s (5 steps) to 22 s (7 steps) on 16 vCPUs (AMD EPYC), summing to 1.9 min."]}}